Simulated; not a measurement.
{"subject": "Segregation of Ag in place of Mo to the (112)[1-10] symmetric tilt boundary of MoSi2 (C11b)", "series": ["Guests in place of Mo at the (112)[1-10] symmetric tilt boundary of MoSi2 (C11b), in which the guest changes", "Ag in place of Mo at the grain boundaries of MoSi2 (C11b), in which the boundary changes"], "method": "Plane-wave PAW r²SCAN, at a cutoff of 450 eV, with no spin–orbit coupling, zero-point energy or entropy. The periodic cell has 168 sites and one guest for every 0.82 nm² of the boundary, 9.1 Å from its images. Its size is fixed, and its second boundary, whose atoms are held, is 14.1 Å away. The learned potential PET-MAD proposed forms at the boundary from 20 starts. r²SCAN relaxed 2 of those forms, mostly the likeliest to be lowest. The perfect crystal, in a cell of 81 sites, was searched likewise. Throughout, the perfect crystal included, the guest replaces one Mo atom. It may prefer another sort of site, which isn't compared here. A guest beside a vacancy wasn't tried, and a large one may lie lower there. Relaxations ran to 0.015 eV/Å, looser than the program's default, on 5 k-points with a Gaussian smearing of 0.25 eV. Each energy is a single point on 24 k-points, at a smearing of 0.15 eV, with a search for lower electronic states, extrapolated to no smearing. In those the program solves a few k-points and interpolates to the rest, which isn't its default, and the search's trials take a coarser mesh. The other cells' meshes are about as dense. The other methods are such single points on r²SCAN's lowest structures, scaled to their own volume of MoSi2: PBEsol (330 eV, lengths × 0.9978) and RPBE (330 eV, lengths × 1.0101). Neighbours are an element's atoms up to 1.25 times as far as its nearest. A Bader charge is left out where the program warned that the basins are ill-defined. A segregation energy is a form's energy less that of the guest's lowest form in the perfect crystal, so a negative one means that the boundary binds it. The perfect crystal's lowest form was also relaxed in r²SCAN in a cell of 432 sites. That changes its lowest energy by -0.04 eV in r²SCAN, -0.04 eV in PBEsol and -0.04 eV in RPBE, and the segregation energies count from there. Whether the guest would dissolve or precipitate isn't tested.", "known_errors": "In our tests on 6 cases in conducting compounds, twice the area moved the lowest segregation energy by 0.03 eV on average (3% of the mean size, and at most 0.05 eV), and the change in the work of separation by 0.02 eV on average (2% of the mean size, and at most 0.03 eV). Harder searches on other potentials found a form over 0.05 eV lower, in the bulk or at the boundary, in 1 of 20 random cases, and on the faces in 1 of 20. The wider cells were of NiAl, RuAl and TiN, the searches were in those, ZrN and TaN, and neither had a silicide or an antisite. In MoSi2 and WSi2 a defect's energy can converge slowly with the cell's size. So a weak binding's sign may differ at a lower coverage. ", "lab_check": "Too few measurements could be compared to pass or fail our segregation energies in conducting compounds. Against the only one, a loosely measured free energy in NiAl, r²SCAN bound the guest too strongly, by 438% of the measured size.", "clean_boundary": {"method": "r²SCAN", "crystal": "C11b", "disorientation_deg": 60.05, "energy_J_m2": 1.623, "excess_volume_A": 0.39, "work_of_separation_J_m2": 3.45, "roomiest_hole_radius_A": 2.3, "roomiest_hole_radius_in_the_bulk_A": 1.73, "repeat_in_coincidence_cells": 1, "found_by": "A search of 1,605 trials on interatomic potentials, ranked by the learned PET-MAD, varied the grains' slide, the boundary's number of atoms and its repeat, at the crystal's composition. r²SCAN relaxed the lowest candidates, and this is the lowest of those that ended soundly, or the simplest that ties with it."}, "in_the_perfect_crystal": [{"form": "in place of Mo", "r²SCAN": {"site_without_the_guest": {"neighbours": "10 Si at a mean 2.60 Å and 4 Mo at a mean 3.20 Å", "Voronoi_volume_A3": 13.3}, "guest_to_neighbours_A": {"Si": [2.67, 2.67, 2.67, 2.67, 2.68, 2.68, 2.68, 2.68, 2.7, 2.7], "Mo": [3.23, 3.23, 3.23, 3.24]}, "guest_Voronoi_volume_A3": 14.4, "largest_move_of_the_host_A": 0.08, "guest_Bader_charge_e": -0.27}}], "at_the_boundary": [{"form": "in place of Mo, on the plane (the roomiest site)", "such_places_per_nm2": 4.89, "r²SCAN": {"site_without_the_guest": {"neighbours": "10 Si at a mean 2.69 Å and 4 Mo at a mean 3.37 Å", "Voronoi_volume_A3": 15.6}, "guest_to_neighbours_A": {"Si": [2.59, 2.59, 2.82, 2.82, 2.84, 2.84, 2.84, 2.84, 2.86, 2.86], "Mo": [3.36, 3.36, 3.39, 3.39]}, "guest_Voronoi_volume_A3": 17.1, "largest_move_of_the_host_A": 0.13, "segregation_energy_eV": -0.86}}, {"form": "in place of Mo, 2.2 Å from the plane (the tightest site)", "such_places_per_nm2": 9.78, "r²SCAN": {"site_without_the_guest": {"neighbours": "9 Si at a mean 2.59 Å and 4 Mo at a mean 3.27 Å", "Voronoi_volume_A3": 14.5}, "guest_to_neighbours_A": {"Si": [2.54, 2.56, 2.59, 2.63, 2.69, 2.69, 2.69, 2.7, 2.8], "Mo": [3.08, 3.08, 3.54, 3.54]}, "guest_Voronoi_volume_A3": 15.5, "largest_move_of_the_host_A": 0.14, "guest_Bader_charge_e": -0.33, "segregation_energy_eV": -0.64}}], "lowest_form": {"segregation_energy_eV": {"r²SCAN": -0.86, "PBEsol": -0.74, "RPBE": -0.82}, "agreement": "The methods agree on the sign. In r²SCAN, PBEsol and RPBE the boundary binds the guest. They span 0.12 eV, or 14% of the largest."}, "cohesion": {"method": "The cell is parted at the weakest cut that was found for the clean boundary (others may be as weak) by 13 Å of vacuum, with a dipole correction, and relaxed. The change in the work of separation is the guest's energy on the faces less that in its lowest form at the boundary (Rice and Wang's measure), so a positive one strengthens it and a negative one embrittles it. This is ideal brittle parting, with no plasticity, and it matters only as far as the guest gathers there. r²SCAN relaxed 1 of the potential's forms on the faces.", "lab_check": "Too few measurements could be compared to pass or fail our changes to cohesion in conducting compounds. r²SCAN had the right sign for 0 of 2 guests that mechanical tests find to strengthen NiAl's boundaries, or for 2 of 2 with the guest left where the cut finds it. No other compound was checked.", "with_the_guest_in_its_lowest_form_on_or_just_under_either_face": {"form": "in place of Mo, 0.8 Å beneath the outermost plane of a face that ends in Si, though open to the vacuum", "r²SCAN": {"site_without_the_guest": {"neighbours": "7 Si at a mean 2.55 Å and 2 Mo at a mean 3.15 Å"}, "guest_to_neighbours_A": {"Si": [2.58, 2.59, 2.62, 2.65, 2.65, 2.69, 2.69], "Mo": [3.08, 3.08]}, "largest_move_of_the_host_A": 0.21, "guest_Bader_charge_e": -0.3, "change_in_work_function_eV": 0.1, "segregation_energy_eV": -3.23}, "change_in_work_of_separation_eV_per_guest": {"r²SCAN": -2.37, "PBEsol": -2.38, "RPBE": -2.12}, "at_this_coverage": {"r²SCAN": {"J_m2": -0.46, "percent_of_the_clean_work": -13.5}}, "agreement": "The methods agree on the sign. In r²SCAN, PBEsol and RPBE it lowers the work of separation of the boundary. They span 0.26 eV, or 11% of the largest."}, "with_the_guest_left_where_that_cut_finds_it": "the same form"}, "structure": {"about": "The lowest form at the boundary, relaxed in r²SCAN, in Å, from the guest outwards. The boundary is normal to z.", "cell": [[9.056, 0.0, 0.0], [4.528, 9.035, 0.0], [0.0, 0.0, 28.2]], "atoms": "Ag 0.00 0.00 0.00; Si -0.02 -2.15 1.46; Si -0.02 -2.15 -1.46; Si -0.02 0.06 -2.82; Si -0.02 0.06 2.82; Si 2.33 1.16 1.13; Si 2.33 1.16 -1.13; Si -0.02 2.47 -1.41; Si -0.02 2.47 1.41; Si -2.36 1.16 -1.12; Si -2.36 1.16 1.12; Mo 2.26 -1.06 2.25; Mo 2.26 -1.06 -2.25; Mo -2.30 -1.06 -2.25; Mo -2.30 -1.06 2.25; Si 2.23 -3.35 1.13; Si 2.23 -3.35 -1.13; Si -2.27 -3.35 1.13; Si -2.27 -3.35 -1.13; Si 2.25 1.20 -3.56; Si 2.25 1.20 3.56; Mo -0.02 -4.39 0.00; Si -2.29 1.20 -3.56; Si -2.29 1.20 3.56; Mo 4.51 0.10 0.00; Mo -0.02 -2.18 -4.12; Mo -0.02 -2.18 4.12; Mo 2.25 3.46 -2.22; Mo 2.25 3.46 2.22; Mo -2.29 3.46 -2.22; Mo -2.29 3.46 2.22; Mo -0.02 2.33 4.10; Mo -0.02 2.33 -4.10; Si -4.55 -2.10 -1.35; Si -4.55 -2.10 1.35; Si -0.02 -4.44 -2.77; Si -0.02 -4.44 2.77; Si 4.51 0.10 -2.77; Si 4.51 0.10 2.77; Si 4.51 2.43 1.36; Si 4.51 2.43 -1.36; Si 2.25 -3.32 -3.57; Si 2.25 -3.32 3.57; Si 2.25 -1.06 -4.77; Si 2.25 -1.06 4.77; Si -2.29 -3.32 -3.57; Si -2.29 -3.32 3.57; Si -2.29 -1.06 -4.77; Si -2.29 -1.06 4.77; Si -0.02 0.09 -5.44; Si -0.02 0.09 5.44; Si 2.25 3.46 -4.76; Si 2.25 3.46 4.76; Si -2.29 3.46 -4.76; Si -2.29 3.46 4.76; Mo -4.55 -4.40 0.00; Mo -4.55 -2.18 4.11; Mo -4.55 -2.18 -4.11; Mo 4.51 2.35 -4.12; Mo 4.51 2.35 4.12; Mo 2.24 1.21 -6.10; Mo 2.24 1.21 6.10; Mo -2.28 1.21 6.10; Mo -2.28 1.21 -6.10; Si -4.55 -4.42 -2.75; Si -4.55 -4.42 2.75; Si -0.02 -4.42 -5.43; Si -0.02 -4.43 5.43; Si 4.51 0.10 5.43; Si 4.51 0.10 -5.43; Si -0.02 -2.19 -6.73; Si -0.02 -2.19 6.73; Si -0.02 2.33 6.72; Si -0.02 2.33 -6.72; Mo 2.25 -3.31 -6.10; Mo 2.25 -3.31 6.10; Mo -2.28 -3.31 -6.10; Mo -2.28 -3.31 6.10; Si 2.24 -1.04 -7.41; Si 2.24 -1.04 7.41; Si -2.28 -1.04 -7.41; Si -2.28 -1.04 7.41; Mo -0.02 0.08 -8.02; Mo -0.02 0.08 8.02; Si -4.55 -4.42 5.42; Si -4.55 -4.42 -5.42; Si -4.55 -2.19 -6.72; Si -4.55 -2.19 6.72; Si 4.51 2.33 -6.72; Si 4.51 2.33 6.72; Si 2.24 3.48 -7.41; Si 2.24 3.48 7.41; Si -2.28 3.48 7.41; Si -2.28 3.48 -7.41; Si 2.24 1.20 -8.70; Si 2.24 1.20 8.70; Si -2.28 1.20 -8.70; Si -2.28 1.20 8.70; Mo -0.02 -4.44 -8.03; Mo -0.02 -4.44 8.03; Mo 4.51 0.08 -8.02; Mo 4.51 0.08 8.02; Si 2.24 -3.32 -8.70; Si 2.24 -3.32 8.70; Si -2.28 -3.32 8.70; Si -2.28 -3.32 -8.70; Si -0.02 -2.17 -9.37; Si -0.02 -2.17 9.37; Si -0.02 2.35 -9.37; Si -0.02 2.35 9.37; Mo -4.55 -4.44 -8.02; Mo -4.55 -4.44 8.02; Mo 2.24 -1.05 -10.02; Mo 2.24 -1.05 10.02; Mo -2.28 -1.05 -10.02; Mo -2.28 -1.05 10.02; Si -0.02 0.08 -10.55; Si -0.02 0.08 10.55; Si -4.55 -2.17 -9.37; Si -4.55 -2.17 9.37; Si 4.51 2.35 -9.37; Si 4.51 2.35 9.37; Mo 2.24 3.46 -10.02; Mo 2.24 3.47 10.02; Mo -2.28 3.46 -10.02; Mo -2.28 3.46 10.02; Si -0.02 -4.43 -10.55; Si -0.02 -4.43 10.55; Si 4.51 0.08 -10.55; Si 4.51 0.08 10.55; Si 2.24 1.20 -11.36; Si 2.24 1.20 11.36; Si -2.28 1.20 11.36; Si -2.28 1.20 -11.36; Si 2.24 -3.31 -11.36; Si 2.24 -3.31 11.36; Si -2.28 -3.31 11.36; Si -2.28 -3.31 -11.36; Mo -0.02 -2.18 -11.90; Mo -0.02 -2.18 11.90; Mo -0.02 2.34 -11.90; Mo -0.02 2.34 11.90; Si -4.55 -4.43 -10.55; Si -4.55 -4.43 10.55; Mo -4.55 -2.18 -11.90; Mo -4.55 -2.18 11.90; Mo 4.51 2.34 -11.90; Mo 4.51 2.34 11.90; Si -0.02 0.14 -12.97; Si -0.02 0.14 12.97; Si 2.24 -1.14 -12.76; Si 2.24 -1.14 12.76; Si -2.28 -1.14 -12.76; Si -2.28 -1.14 12.76; Si 2.24 3.38 -12.76; Si 2.24 3.38 12.76; Si -2.28 3.38 -12.76; Si -2.28 3.38 12.76; Si -0.02 -4.37 -12.97; Si -0.02 -4.37 12.97; Si 4.51 0.14 -12.97; Si 4.51 0.14 12.97; Mo 2.24 1.16 -14.10; Mo -2.28 1.16 -14.10; Si -4.55 -4.37 -12.97; Si -4.55 -4.37 12.97; Mo 2.24 -3.36 -14.10; Mo -2.28 -3.36 -14.10"}, "run_times": ["relaxations with the learned potential PET-MAD, which propose the guest's sites, 3 runs (81 to 168 atoms): 30 to 150 s each on 16 vCPUs (AMD EPYC, Intel Xeon).", "r²SCAN relaxation, 10 runs (81 to 168 atoms): 65 to 540 s each on 8 vCPUs (AMD EPYC, Intel Xeon).", "r²SCAN single point, with a search for lower electronic states, in the DFT code, 4 runs (81 atoms): 231 to 397 s each on 8 vCPUs (AMD EPYC).", "PBEsol stresses of the perfect crystal, for its lattice, in the DFT code (3 atoms): 20 s on 16 vCPUs (AMD EPYC).", "PBEsol single point, with a search for lower electronic states, in the DFT code, 4 runs (81 atoms): 104 to 135 s each on 8 vCPUs (AMD EPYC).", "RPBE stresses of the perfect crystal, for its lattice, in the DFT code (3 atoms): 19 s on 16 vCPUs (AMD EPYC).", "RPBE single point, with a search for lower electronic states, in the DFT code, 4 runs (81 atoms): 105 to 165 s each on 8 vCPUs (AMD EPYC, Intel Xeon).", "r²SCAN single point, with a search for lower electronic states, in the DFT code, 4 runs (168 atoms): 46 to 63 s each on one H200.", "PBEsol single point, with a search for lower electronic states, in the DFT code, 3 runs (168 atoms): 20 to 24 s each on one H200.", "RPBE single point, with a search for lower electronic states, in the DFT code, 3 runs (168 atoms): 23 to 33 s each on one H200.", "RPBE single point, with a search for lower electronic states, in the DFT code, 3 runs (168 to 432 atoms): 22 to 31 s each on one H100.", "r²SCAN single point, with a search for lower electronic states, in the DFT code, 3 runs (168 to 432 atoms): 58 to 69 s each on one H100.", "PBEsol single point, with a search for lower electronic states, in the DFT code, 3 runs (168 to 432 atoms): 28 to 33 s each on one H100.", "rev-vdW-DF2 stresses of the perfect crystal, for its lattice, in the DFT code (3 atoms): 36 s on 16 vCPUs (Intel Xeon).", "rev-vdW-DF2 single point, with a search for lower electronic states, in the DFT code, 2 runs (81 atoms): 156 to 227 s each on 8 vCPUs (Intel Xeon).", "r²SCAN relaxation (432 atoms): 19 s on one H100.", "rev-vdW-DF2 single point, with a search for lower electronic states, in the DFT code, 2 runs (432 atoms): 32 to 33 s each on one H100."]}